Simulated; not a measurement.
{"formula": "K4La6OsI14", "space_group": "P4/mnc", "property": "electric field gradients and quadrupole couplings", "method": {"name": "r²SCAN+rVV10", "program": "dft", "known_error": "In our tests on 74 crystals, none a known magnet or with a U, 83 quadrupole couplings lay typically 10% from the measured ones, but small ones can be far off, and in four salts with nearly degenerate d orbitals Fe's Mössbauer splittings were mostly 1.6 to 3 times too large."}, "notes": ["The gradients are for atoms at rest. Vzz is the tensor's principal value of largest size. A coupling is the size of eQVzz/h, for the isotope's tabulated quadrupole moment Q (Stone, IAEA, INDC(NDS)-0833, 2021). A site's number counts its element's sites in the structure's order. The gradients are calculated with harder PAW data than usual, which can change the gradients at elements other than Os by about a tenth.", "Spin–orbit coupling is left out, which can move the gradients at and beside Os and I. In our tests it moved some heavy elements' by next to nothing, and Bi's in Bi₂Se₃ by over half.", "The gradients are those of the magnetic state, whose order, uneven filling of the orbitals or slight distortion can give a site a gradient or an asymmetry that the structure's symmetry forbids. Where it makes a site's atoms differ, the largest is given. An NQR line leaves out the hyperfine field of that order, which would split it.", "The remaining notes are on the crystal's structure and ground state.", "The ground state's band edges weren't searched for again with spin–orbit coupling, so its gap with that may be too wide. The ground state's two gaps alone don't show whether spin–orbit coupling has inverted the bands.", "Without a U, r²SCAN+rVV10 can turn an insulating oxide or halide with moments into a metal.", "r²SCAN+rVV10 can give a metal moments that are too large, or that the real one lacks, and can choose the wrong order."], "caution": "Some of these results are doubtful; see the notes after them.", "values": {"sites": {"K": {"Vzz_1e21_V_per_m2": -0.9, "asymmetry": 0.44, "isotope": "39K", "quadrupole_coupling_size_MHz": 1.31, "highest_NQR_line_MHz": 0.674}, "La1": {"Vzz_1e21_V_per_m2": -9.43, "asymmetry": 0.0, "isotope": "139La", "quadrupole_coupling_size_MHz": 47.0, "highest_NQR_line_MHz": 10.1}, "La2": {"Vzz_1e21_V_per_m2": -6.3, "asymmetry": 0.48, "isotope": "139La", "quadrupole_coupling_size_MHz": 31.4, "highest_NQR_line_MHz": 6.56}, "I1": {"Vzz_1e21_V_per_m2": 1.86, "asymmetry": 0.0, "isotope": "127I", "quadrupole_coupling_size_MHz": 31.0, "highest_NQR_line_MHz": 9.3}, "I2": {"Vzz_1e21_V_per_m2": -11.2, "asymmetry": 0.99, "isotope": "127I", "quadrupole_coupling_size_MHz": 186, "highest_NQR_line_MHz": 49.4}, "I3": {"Vzz_1e21_V_per_m2": 7.85, "asymmetry": 0.68, "isotope": "127I", "quadrupole_coupling_size_MHz": 131, "highest_NQR_line_MHz": 36.4}}}, "structure": {"cell": {"a": 9.943, "c": 21.839}, "sites": [["K", "8g", 0.1657, 0.6657, 0.25], ["La", "4e", 0, 0, 0.129], ["La", "8h", 0.0892, 0.2751, 0], ["Os", "2a", 0, 0, 0], ["I", "4e", 0, 0, 0.2812], ["I", "8h", 0.2091, 0.5912, 0], ["I", "16i", 0.106, 0.3129, 0.1485]], "relaxed_in": "r²SCAN+rVV10", "starting_structure": "a calculated one from the Materials Project"}, "ground_state": {"method": "r²SCAN+rVV10", "program": "dft", "energy_above_hull_meV_per_atom": 8, "magnetic_order": "ferromagnetic", "kind_of_order_is_decided_in_this_method": false}, "notes_on_the_results": {"notes": ["By Löwdin's projections, Os's d orbitals hold 7.00 electrons, and dxy + dx²−y² − (dxz + dyz)/2 − dz² is −0.02, with z along the axis of Vzz. These counts move charge from anions to cations, so they compare only between sites with like neighbours, and to about 0.03 electron. A positive imbalance makes Vzz more positive, but uneven p orbitals, which aren't counted, often outweigh it.", "At K, La1, La2, I1, I2 and I3, a coarser mesh of k-points may change the gradient by up to a quarter, or by 0.04 × 10²¹ V/m² where it is small.", "Where the asymmetry is near 1, Vzz's sign and axis say little.", "The remaining notes are on the crystal's structure and ground state.", "The magnetic order is undecided, since a rougher run with opposed spins, which are slight within the atomic spheres, ended near or below parallel spins and wasn't followed up."]}, "run_times": {"this_property": ["r²SCAN+rVV10 single point with electric field gradients, 2 runs (50 atoms, spin-polarised, 800 eV cutoff): 13 min (32 k-points) and 19 min (64 k-points) on 32 vCPUs (Intel Xeon).", "r²SCAN+rVV10 single point (50 atoms, 75 k-points, spin-polarised): 24 min on 16 vCPUs (Intel Xeon).", "Together these used 23 vCPU-hours."]}}